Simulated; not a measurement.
{"defect": "W in place of Ga", "passivant": "H", "place": "7.0 Å into the β-Ga₂O₃ from interface 1, β-Ga₂O₃(-201) under amorphous Al₂O₃", "stack": "amorphous Al₂O₃ on β-Ga₂O₃(-201)", "series": ["H beside W on the Ga site of β-Ga₂O₃ in a stack of amorphous Al₂O₃ on β-Ga₂O₃(-201), by its depth at interface 1, β-Ga₂O₃(-201) under amorphous Al₂O₃"], "model": "The clean cell has 270 atoms and is 10.6 × 10.6 Å in the plane. It repeats 14 Å of β-Ga₂O₃ and 11 Å of amorphous Al₂O₃, with no vacuum. The periodic stack has 14 Å of β-Ga₂O₃(-201), at its own lattice, and 11 Å of amorphous Al₂O₃, with two abrupt interfaces and no hydrogen. The glass was melted and quenched between the crystal's faces, with springs to keep the crystal whole, on the learned potential NEP89, and then annealed on the learned potential PET-MAD, while a restraint kept the layers from polarising along the normal. This one was chosen from 8 that r²SCAN relaxed, by their energies, gaps, built-in fields and odd coordinations. r²SCAN aged it by keeping whichever of 350 local disturbances lowered it, and relaxed its atoms and its period. It keeps a mean in-plane tension of 4 GPa, the interfaces' own included. It is one model of many possible local structures. The Al₂O₃ has partly ordered, following the crystal, with its O in five planes, so it is no true glass, though its band edges are taken as the glass's.", "method": "Plane-wave PAW DFT in our DFT code, with waves that fade out about a cutoff of 510 eV and end at 561, the one k-point (¼, ¼, ¼) and 0.01 eV of Gaussian smearing. The meta-GGA r²SCAN and the screened hybrid HSE06 each relaxed all the atoms, at a fixed lattice. The learned potential PET-MAD, which knows no charge, relaxed 46 starts of the bare defect and 82 with the passivant, and proposed their forms. Rough neutral single points, and then the relaxed states' orbitals, suggested which charges could be stable with the Fermi level between about 0.0 and 4.4 eV on HSE06's scale below. No charge past ±4 was tried, nor past ±2 in a cell that differs from the clean one only by an O atom or an added H. r²SCAN relaxed the likeliest forms, and any that were built by rule, with the charge +4, +3, +2, +1, 0 or −1 when bare and +4, +3, +2, +1, 0 or −1 with the passivant. In each charge that the bare defect or the passivated one held, it also relaxed any new form among the lowest two that another learned potential found from those forms and 32 or more distortions. For the bare and the passivated defect that search had two rounds, whose starts and forms are counted together, repeats included. The second had more and other distortions, and handed up to twice as many forms to r²SCAN. HSE06 relaxed the lowest of them, and further starts. Each charge's lowest state was then solved again with a free spin and a search for lower electronic states. A charge counts only if it stays at the defect, and its periodic images are removed by this study's own solution of Komsa and Pasquarello's model for layered dielectrics. The single points are only of the charges that HSE06 holds. So small a cell can't show a shallow level. A layer's band edges are calculated apart, in the same functional on a k-mesh, and lined up by the potential at its inner atoms. They are the bulk material's, and lack a thin layer's confinement, though a monolayer's are those of the lone sheet. A crystal's have r²SCAN's shift from spin–orbit coupling, which nothing else has, and a glass's lie in the tails of its bands. No energy has vibrations or temperature.", "known_errors": "Against 10 measured activation energies of H₂'s reaction with dangling bonds and of the H's loss, with zero-point terms, HSE06 was 0.35 eV off on average (16% of their size). That missed our marks, but beat predicting no change between like cases. The others' mean misses were: HISS 0.36 eV (17%), r²SCAN 0.39 eV (18%). At the Si and Ge of a channel, its barriers counted from H₂ in the gas were on average 0.33 eV too low (21%), and its energies to free an H atom 0.48 eV too high (18%). Some of the measured barriers count from H₂ dissolved in the oxide, which could move that first error by 0.1 eV (6%) either way. Those are all in Si, SiGe, SiC or SiO₂, and no other material's, passivant's or step's energy was checked. r²SCAN's anharmonic X–H stretches were on average 2.6% from 12 measured ones, some of them on free surfaces. That failed our check, as it did no better between like cases than predicting no change. Against 10 measured levels of dangling bonds at Si and SiC under SiO₂, HSE06 was 0.58 eV off on average (28% of the gap). That failed our check, as it did no better between like cases than predicting no change. On Si its +1/0 levels were on average 0.31 eV too low (28%), and its 0/−1 levels 0.13 eV too high (12%). On SiC those of a C adatom over a second-layer C, which may not be the measured centre, were 2.01 eV too high (62%). Against 46 measured levels of main-group defects in bulk crystals, placed in the middle of such stacks' channels, HSE06 gave a value for 43, and was 0.13 eV off on average (7% of the gap). That missed our marks, but beat predicting no change between like cases. Against 24 measured levels of transition metals placed likewise, HSE06 was 0.18 eV off on average (13% of the gap). That passed our check. Against 9 measured levels in insulators, which are less surely assigned, HSE06 gave a value for 7, and was 0.54 eV off on average (8% of the insulator's calculated gap), mostly too low. That missed our marks, but beat predicting no change between like cases. Against 36 measured valence offsets at insulators, HSE06 was 0.73 eV off on average (36% of their size), mostly too low. That missed our marks, but beat predicting no change between like cases. HSE06's isotropic hyperfine couplings were a median of 22% from 9 measured ones. That missed our marks, but beat predicting no change between like cases. This stack's HSE06 barrier for holes from β-Ga₂O₃ into amorphous Al₂O₃, as a mean over its interfaces, is 0.77 eV (14% of the latter layer's calculated gap) under the median of 3 laboratories' measurements, which span 0.8 eV. A 4×4 k-mesh moved r²SCAN's formation energies of seven defects by up to 0.03 eV (about 1%) in a stack on Si that is 12 Å wide, and a Si vacancy's by 0.18 eV (about 5%) in one of 11 Å. The search for forms had one round unless the method says two, and it can miss a lower one, above all in a glass. After one round, a harder search put some charge over 0.1 eV lower in r²SCAN in 18 of 70 random defects, by 0.55 eV on average (19% of those formation energies) and up to 1.3. After two, a third round did so in 8 of 50 others, by 0.47 eV on average (23% of those formation energies) and up to 1.0. A state with fewer than two unpaired electrons had our DFT code's light search for lower electronic states, and its standard one lowered none of 180 such states. In 139 defects, VASP's r²SCAN levels on the same structures differed by 0.02 eV on average (0.8% of the first layer's HSE06 gap). In 73 cases drawn at random, a wider search from another seed found a passivated form over 0.1 eV lower in r²SCAN for 21, by up to 3.44 eV (74% of its binding energy). In 69 cases, VASP's r²SCAN binding energy on the same structures differed by 0.03 eV on average (0.5%).", "notes": ["In HSE06's charge +4, +3, +2 and +1 the passivant isn't bonded to W271, as it is in the rest. A level between the two sorts moves the passivant, which may have a barrier.", "The lone interstitial: In HSE06's charge +1 it brings the new bond O105–H271.", "In HSE06 the valence band of amorphous Al₂O₃ reaches into the gap of β-Ga₂O₃, to 0.70 eV, so a level or a Fermi level under that lies in that band.", "With the passivant: In charge 0 the atoms ended in different forms in HSE06 and r²SCAN, so part of their difference is one of structure.", "With the passivant: In charge +4 it lies 5.8 Å into the β-Ga₂O₃ from interface 1, β-Ga₂O₃(-201) under amorphous Al₂O₃.", "With the passivant: In charge +2 it lies 6.0 Å into the β-Ga₂O₃ from interface 2, β-Ga₂O₃(-201) over amorphous Al₂O₃.", "With the passivant: In charge +1 it lies 6.0 Å into the β-Ga₂O₃ from interface 2, β-Ga₂O₃(-201) over amorphous Al₂O₃.", "With the passivant: At a level outside the gap of β-Ga₂O₃, one of the two charges would in time give its carrier to those bands. It stays at the defect here, since this thin cell's gap is wider or its own atoms hold it."], "conventions": "Edges, levels and orbitals count from each functional's own valence edge of β-Ga₂O₃, where that layer comes nearest to the bare defect, though a lone interstitial inside that layer counts from the edge at its own place. A built-in field makes that edge vary with depth, which moves any energy that changes the charge. A binding energy is what it takes to remove the passivant, and a reaction energy is negative where passivation gives energy off. An energy at an edge or at mid-gap has the Fermi level there in β-Ga₂O₃, and each defect in its lowest held charge. Atoms keep their numbers in the clean stack, added ones follow those, and z runs across the layers. Each near atom is at its periodic image nearest the defect, so a bond may cross the cell's edge. An IAO charge is an atom's charge in our DFT code's intrinsic atomic orbitals.", "band_edges_eV": {"HSE06": {"β-Ga₂O₃": {"valence": 0.0, "conduction": 4.19}, "amorphous Al₂O₃": {"valence": 0.7, "conduction": 6.14}}, "HISS": {"β-Ga₂O₃": {"valence": 0.0, "conduction": 5.35}, "amorphous Al₂O₃": {"valence": 0.76, "conduction": 7.27}}, "TASK": {"β-Ga₂O₃": {"valence": 0.0, "conduction": 4.22}, "amorphous Al₂O₃": {"valence": 0.75, "conduction": 6.87}}, "r²SCAN": {"β-Ga₂O₃": {"valence": 0.0, "conduction": 3.02}, "amorphous Al₂O₃": {"valence": 0.69, "conduction": 5.06}}, "G₀W₀ from HSE06, in the bulk crystal, on HSE06's scale, with no like correction to the defect's levels": {"known_error": "G₀W₀'s edges aren't shown to be better than the hybrids'. It has no vertex terms or vibrations, its gap of Si is 1.41 eV, or 26% over the 1.12 measured at room temperature, and a start from r²SCAN made seven crystals' gaps 6 to 15% narrower.", "β-Ga₂O₃": {"valence": -1.09, "conduction": 4.38}}}, "binding_energy_eV": {"against a free H atom": {"with both in charge +3": {"HSE06": 2.61, "HISS": 2.83, "r²SCAN": 2.47}, "with both in charge +2": {"HSE06": 1.94, "HISS": 2.17, "r²SCAN": 1.82}, "with both in charge +1": {"HSE06": 1.35, "HISS": 1.47, "r²SCAN": 1.28}, "with both in charge 0": {"HSE06": 1.12, "HISS": 0.87, "r²SCAN": 1.39}, "at the valence edge": {"HSE06": 4.3, "HISS": 4.9, "r²SCAN": 3.43}, "at mid-gap": {"HSE06": 2.4, "HISS": 2.4, "r²SCAN": 2.16}, "at the conduction edge": {"HSE06": 1.2, "HISS": 0.87, "r²SCAN": 1.28}}, "against interstitial H, as found at one place 4.3 Å into the β-Ga₂O₃": {"at mid-gap, where HSE06 gives that the charge +1": {"HSE06": -0.8, "r²SCAN": -0.78}, "at the conduction edge, where HSE06 gives that the charge +1": {"HSE06": 0.09, "r²SCAN": -0.15}}}, "reaction_energy_at_mid-gap_eV": {"exchanging atoms with H₂ molecules": {"HSE06": -0.14, "HISS": -0.14, "r²SCAN": 0.18}}, "effect on the gap of β-Ga₂O₃": {"bare, it has a deep level in the gap; with the passivant, it has a deep level in the gap": ["HSE06", "HISS", "TASK", "r²SCAN"]}, "lowest_held_charges_as_the_Fermi_level_rises_through_that_gap": {"bare": {"HSE06": ["+3", "+2", "+1", "0"], "HISS": ["+3", "+2", "+1", "0"], "TASK": ["+3", "+2", "+1", "0"], "r²SCAN": ["+3", "+2", "+1"]}, "passivated": {"HSE06": ["+4", "+3", "+2", "+1"], "HISS": ["+4", "+3", "+2", "+1", "0"], "TASK": ["+4", "+3", "+2", "+1", "0"], "r²SCAN": ["+4", "+3", "+2", "+1"]}}, "charge_transition_levels_eV": {"bare": {"+3/+2": {"HSE06": 1.89, "HISS": 2.25, "TASK": 1.35, "r²SCAN": 1.2}, "+2/+1": {"HSE06": 2.98, "HISS": 3.41, "TASK": 2.35, "r²SCAN": 2.27}, "+1/0": {"HSE06": 4.04, "HISS": 4.61, "TASK": 3.35, "r²SCAN": 3.25}}, "passivated": {"+4/+3": {"HSE06": 1.68, "HISS": 2.07, "TASK": 1.12, "r²SCAN": 0.96}, "+3/+2": {"HSE06": 2.56, "HISS": 2.91, "TASK": 1.85, "r²SCAN": 1.85}, "+2/+1": {"HSE06": 3.58, "HISS": 4.11, "TASK": 2.84, "r²SCAN": 2.81}, "+1/0": {"HSE06": 4.28, "HISS": 5.2, "TASK": 3.68, "r²SCAN": 3.14}}}, "agreement_of_the_functionals": {"spread_of_the_binding_energy_at_mid-gap": "0.24 eV, or 10% of HSE06's binding energy", "all_give_the_reaction_with_the_elements_one_sign": false}, "bare_at_mid-gap_in_HSE06": [{"charge": "+2", "net_spin_moment_mu_B": 1, "atoms": [{"atom": "W271", "bonds_angstrom": {"O89": 1.914, "O61": 1.922, "O80": 1.926, "O72": 1.942, "O69": 2.057, "O64": 2.08}, "iao_charge": 1.95}], "new_bonds_angstrom": {"O61–W271": 1.92, "O64–W271": 2.08, "O69–W271": 2.06, "O72–W271": 1.94, "O80–W271": 1.93, "O89–W271": 1.91}, "largest_move_of_a_host_atom_angstrom": {"within 5 Å": 0.14, "beyond": 0.07}, "hirshfeld_spins": {"W271": 0.77}, "hyperfine_couplings_MHz": [{"atom": "Ga30", "isotope": "Ga-69", "isotropic": 201.8, "principal_values": [197.1, 198.5, 209.9]}, {"atom": "W271", "isotope": "W-183", "isotropic": -110.1, "principal_values": [-180.8, -81.8, -67.7]}, {"atom": "O80", "isotope": "O-17", "isotropic": 3.5, "principal_values": [-11.6, 9.2, 12.8]}, {"atom": "O72", "isotope": "O-17", "isotropic": 3.1, "principal_values": [-11.1, 8.8, 11.5]}], "localised_orbitals": [{"eV": 1.16, "spin": "up", "filling": 1.0, "share_on_the_near_atoms": 0.93, "largest_shares": {"W271": 0.58}}, {"eV": 3.58, "spin": "up", "filling": 0.0, "share_on_the_near_atoms": 0.93, "largest_shares": {"W271": 0.58, "O72": 0.09}}, {"eV": 3.59, "spin": "up", "filling": 0.0, "share_on_the_near_atoms": 0.94, "largest_shares": {"W271": 0.59, "O89": 0.1, "O80": 0.09}}, {"eV": 3.96, "spin": "down", "filling": 0.0, "share_on_the_near_atoms": 0.93, "largest_shares": {"W271": 0.58}}], "included_correction_for_periodic_images_eV": 0.33}], "passivated_in_HSE06": [{"charge": "+4", "net_spin_moment_mu_B": 0, "atoms": [{"atom": "W271", "bonds_angstrom": {"O80": 1.788, "O72": 1.843, "O61": 1.843, "O69": 1.98, "O89": 2.029, "O64": 2.107}, "iao_charge": 2.11}, {"atom": "H272", "bonds_angstrom": {"O98": 0.998}, "iao_charge": 0.37}, {"atom": "Ga30", "bonds_angstrom": {"O71": 1.879, "O85": 1.892, "O63": 1.922, "O67": 1.952, "O69": 2.27}, "iao_charge": 1.13, "iao_charge_in_the_clean_stack": 1.12}, {"atom": "O80", "bonds_angstrom": {"W271": 1.788, "Ga24": 1.983}, "bond_angles_degrees": [135.5], "iao_charge": -0.58, "iao_charge_in_the_clean_stack": -0.77}, {"atom": "Ga31", "bonds_angstrom": {"O88": 1.87, "O73": 1.879, "O78": 1.908, "O67": 2.016, "O69": 2.2}, "iao_charge": 1.12, "iao_charge_in_the_clean_stack": 1.12}, {"atom": "O61", "bonds_angstrom": {"W271": 1.843, "Ga20": 2.04, "Ga35": 2.282}, "bond_angles_degrees": [101.5, 120.4, 122.5], "iao_charge": -0.66, "iao_charge_in_the_clean_stack": -0.74}], "new_bonds_angstrom": {"O61–W271": 1.84, "O64–W271": 2.11, "O69–W271": 1.98, "O72–W271": 1.84, "O80–W271": 1.79, "O89–W271": 2.03, "O98–H272": 1.0}, "broken_bonds_angstrom": {"Ga30–O80": 2.35, "Ga31–O61": 2.41}, "largest_move_of_a_host_atom_angstrom": {"within 5 Å": 0.28, "beyond": 0.13}, "localised_orbitals": [{"eV": 2.49, "spin": "both", "filling": 0.0, "share_on_the_near_atoms": 0.89, "largest_shares": {"W271": 0.54, "O80": 0.11}}, {"eV": 2.67, "spin": "both", "filling": 0.0, "share_on_the_near_atoms": 0.91, "largest_shares": {"W271": 0.56, "O72": 0.1}}, {"eV": 2.83, "spin": "both", "filling": 0.0, "share_on_the_near_atoms": 0.92, "largest_shares": {"W271": 0.55, "O80": 0.13, "O61": 0.1}}], "included_correction_for_periodic_images_eV": 1.18}, {"charge": "+3", "net_spin_moment_mu_B": 1, "atoms": [{"atom": "W271", "bonds_angstrom": {"O89": 1.922, "O61": 1.927, "O80": 1.932, "O72": 1.938, "O69": 2.057, "O64": 2.068}, "iao_charge": 1.96}, {"atom": "H272", "bonds_angstrom": {"O85": 1.017}, "iao_charge": 0.38}], "new_bonds_angstrom": {"O61–W271": 1.93, "O64–W271": 2.07, "O69–W271": 2.06, "O72–W271": 1.94, "O80–W271": 1.93, "O89–W271": 1.92}, "largest_move_of_a_host_atom_angstrom": {"within 5 Å": 0.25, "beyond": 0.08}, "hirshfeld_spins": {"W271": 0.78}, "hyperfine_couplings_MHz": [{"atom": "Ga30", "isotope": "Ga-69", "isotropic": 265.6, "principal_values": [260.1, 261.6, 275.2]}, {"atom": "W271", "isotope": "W-183", "isotropic": -97.1, "principal_values": [-167.3, -69.7, -54.3]}, {"atom": "O80", "isotope": "O-17", "isotropic": 4.1, "principal_values": [-8.9, 9.0, 12.3]}, {"atom": "O72", "isotope": "O-17", "isotropic": 3.2, "principal_values": [-11.1, 8.9, 11.8]}], "localised_orbitals": [{"eV": 0.78, "spin": "up", "filling": 1.0, "share_on_the_near_atoms": 0.91, "largest_shares": {"W271": 0.59}}, {"eV": 3.24, "spin": "up", "filling": 0.0, "share_on_the_near_atoms": 0.93, "largest_shares": {"W271": 0.59, "O89": 0.09, "O80": 0.09}}, {"eV": 3.27, "spin": "up", "filling": 0.0, "share_on_the_near_atoms": 0.9, "largest_shares": {"W271": 0.58, "O72": 0.09}}, {"eV": 3.64, "spin": "down", "filling": 0.0, "share_on_the_near_atoms": 0.91, "largest_shares": {"W271": 0.58}}], "included_correction_for_periodic_images_eV": 0.67, "near_atoms_angstrom": {"W271": [-0.64, 0.55, 0.27], "O72": [0.94, 1.1, -0.71], "O89": [0.38, -0.5, 1.51], "O80": [-1.24, -0.69], "O86": [1.53, -1.71, -0.97], "O61": [-1.72, 1.72, -0.83], "Ga23": [2.1, -0.08, -1.6], "O64": [-0.2, 2.31, 1.27], "O69": [-2.39, 0.16, 1.27], "Ga24": [-0.1, -2.2, -1.65], "Ga38": [2.15, -0.03, 2.14], "Ga39": [0.06, -2.26, 2.19], "Ga28": [1.59, 2.75, 0.27], "Ga30": [-2.98, -1.51, 0.25], "H272": [-1.25, -3.14, 0.5], "O85": [-1.62, -2.76, 1.37], "O79": [3.18, -1.24, 1.27], "O76": [1.09, -3.39, 1.24], "Ga33": [2.63, -2.81, 0.22], "Ga35": [-1.41, 3.61, 0.22]}}, {"charge": "+2", "net_spin_moment_mu_B": 2, "atoms": [{"atom": "W271", "bonds_angstrom": {"O72": 1.949, "O89": 1.983, "O61": 2.004, "O69": 2.066, "O64": 2.069, "O80": 2.169}, "iao_charge": 1.7}, {"atom": "H272", "bonds_angstrom": {"O80": 0.998}, "iao_charge": 0.38}], "new_bonds_angstrom": {"O61–W271": 2.0, "O64–W271": 2.07, "O69–W271": 2.07, "O72–W271": 1.95, "O80–W271": 2.17, "O80–H272": 1.0, "O89–W271": 1.98}, "largest_move_of_a_host_atom_angstrom": {"within 5 Å": 0.3, "beyond": 0.08}, "hirshfeld_spins": {"W271": 1.57}, "hyperfine_couplings_MHz": [{"atom": "W271", "isotope": "W-183", "isotropic": -146.2, "principal_values": [-163.7, -162.5, -112.4]}, {"atom": "H272", "isotope": "H-1", "isotropic": 7.7, "principal_values": [3.7, 4.6, 14.7]}, {"atom": "O89", "isotope": "O-17", "isotropic": 1.2, "principal_values": [-8.1, 4.7, 6.9]}, {"atom": "O72", "isotope": "O-17", "isotropic": 3.0, "principal_values": [-3.9, 4.8, 8.1]}], "localised_orbitals": [{"eV": 1.43, "spin": "up", "filling": 1.0, "share_on_the_near_atoms": 0.94, "largest_shares": {"W271": 0.64}}, {"eV": 1.65, "spin": "up", "filling": 1.0, "share_on_the_near_atoms": 0.92, "largest_shares": {"W271": 0.62, "O89": 0.11}}, {"eV": 4.05, "spin": "up", "filling": 0.0, "share_on_the_near_atoms": 0.91, "largest_shares": {"W271": 0.61, "O72": 0.09}}, {"eV": 4.87, "spin": "down", "filling": 0.0, "share_on_the_near_atoms": 0.88, "largest_shares": {"W271": 0.59}}, {"eV": 4.99, "spin": "down", "filling": 0.0, "share_on_the_near_atoms": 0.9, "largest_shares": {"W271": 0.61}}], "included_correction_for_periodic_images_eV": 0.3}, {"charge": "+1", "net_spin_moment_mu_B": 3, "atoms": [{"atom": "W271", "bonds_angstrom": {"O72": 2.066, "O89": 2.069, "O61": 2.083, "O64": 2.102, "O69": 2.13, "O80": 2.192}, "iao_charge": 1.35}, {"atom": "H272", "bonds_angstrom": {"O80": 0.996}, "iao_charge": 0.38}], "new_bonds_angstrom": {"O61–W271": 2.08, "O64–W271": 2.1, "O69–W271": 2.13, "O72–W271": 2.07, "O80–W271": 2.19, "O80–H272": 1.0, "O89–W271": 2.07}, "largest_move_of_a_host_atom_angstrom": {"within 5 Å": 0.27, "beyond": 0.06}, "hirshfeld_spins": {"W271": 2.36}, "hyperfine_couplings_MHz": [{"atom": "W271", "isotope": "W-183", "isotropic": -145.4, "principal_values": [-147.6, -144.6, -144.0]}, {"atom": "H272", "isotope": "H-1", "isotropic": 5.9, "principal_values": [2.4, 3.1, 12.2]}, {"atom": "O89", "isotope": "O-17", "isotropic": 1.7, "principal_values": [-2.4, 1.9, 5.7]}, {"atom": "O80", "isotope": "O-17", "isotropic": 3.4, "principal_values": [2.0, 3.1, 4.9]}], "localised_orbitals": [{"eV": 2.58, "spin": "up", "filling": 1.0, "share_on_the_near_atoms": 0.95, "largest_shares": {"W271": 0.68}}, {"eV": 2.78, "spin": "up", "filling": 1.0, "share_on_the_near_atoms": 0.94, "largest_shares": {"W271": 0.66}}, {"eV": 3.17, "spin": "up", "filling": 1.0, "share_on_the_near_atoms": 0.94, "largest_shares": {"W271": 0.65}}, {"eV": 6.49, "spin": "down", "filling": 0.0, "share_on_the_near_atoms": 0.4, "largest_shares": {"W271": 0.25}}, {"eV": 6.59, "spin": "down", "filling": 0.0, "share_on_the_near_atoms": 0.45, "largest_shares": {"W271": 0.27}}, {"eV": 6.67, "spin": "down", "filling": 0.0, "share_on_the_near_atoms": 0.48, "largest_shares": {"W271": 0.31}}], "included_correction_for_periodic_images_eV": 0.07}, {"charge": "0", "net_spin_moment_mu_B": 2, "atoms": [{"atom": "W271", "bonds_angstrom": {"H272": 1.616, "O89": 2.083, "O80": 2.088, "O61": 2.091, "O72": 2.12, "O64": 2.139, "O69": 2.146}, "iao_charge": 1.38}, {"atom": "H272", "bonds_angstrom": {"W271": 1.616}, "iao_charge": -0.07}], "new_bonds_angstrom": {"O61–W271": 2.09, "O64–W271": 2.14, "O69–W271": 2.15, "O72–W271": 2.12, "O80–W271": 2.09, "O89–W271": 2.08, "W271–H272": 1.62}, "largest_move_of_a_host_atom_angstrom": {"within 5 Å": 0.32, "beyond": 0.03}, "hirshfeld_spins": {"W271": 1.58}, "hyperfine_couplings_MHz": [{"atom": "W271", "isotope": "W-183", "isotropic": -159.4, "principal_values": [-181.6, -153.2, -143.5]}, {"atom": "H272", "isotope": "H-1", "isotropic": -44.1, "principal_values": [-56.2, -54.1, -22.1]}, {"atom": "O80", "isotope": "O-17", "isotropic": -0.8, "principal_values": [-9.4, 0.8, 6.3]}, {"atom": "O89", "isotope": "O-17", "isotropic": 1.7, "principal_values": [-1.6, -1.2, 8.0]}], "localised_orbitals": [{"eV": 1.08, "spin": "up", "filling": 1.0, "share_on_the_near_atoms": 0.9, "largest_shares": {"H272": 0.27, "W271": 0.17, "O86": 0.14, "O89": 0.11}}, {"eV": 1.3, "spin": "down", "filling": 1.0, "share_on_the_near_atoms": 0.91, "largest_shares": {"H272": 0.3, "O86": 0.14, "W271": 0.14, "O89": 0.12}}, {"eV": 3.01, "spin": "up", "filling": 1.0, "share_on_the_near_atoms": 0.95, "largest_shares": {"W271": 0.61}}, {"eV": 3.19, "spin": "up", "filling": 1.0, "share_on_the_near_atoms": 0.95, "largest_shares": {"W271": 0.61}}, {"eV": 6.52, "spin": "down", "filling": 0.0, "share_on_the_near_atoms": 0.73, "largest_shares": {"W271": 0.44}}, {"eV": 6.66, "spin": "down", "filling": 0.0, "share_on_the_near_atoms": 0.64, "largest_shares": {"W271": 0.38}}], "included_correction_for_periodic_images_eV": 0.0}], "hydrogen's_vibrations_in_r²SCAN": {"charge": "+3", "stretches_with_only_that_bond's_atoms_moving_per_cm": [{"bond": "O85–H272", "length_angstrom": 1.026, "with_H": {"harmonic": 2574}, "with_D": {"harmonic": 1874, "anharmonic_fundamental": 1555}}], "harmonic_modes_of_its_H_with_all_other_atoms_held_per_cm": [1283, 1319, 2489], "their_zero_point_energy_eV": {"H": 0.316, "D": 0.223}}, "higher_forms_with_the_passivant": {"charge +4": {"HSE06": [{"eV_higher": 0.18, "net_spin_moment_mu_B": 0, "new_bonds_angstrom": {"O61–W271": 1.91, "O64–W271": 1.99, "O69–W271": 2.03, "O72–W271": 1.84, "O80–W271": 1.83, "O89–W271": 1.93}}], "r²SCAN": [{"eV_higher": 0.11, "net_spin_moment_mu_B": 0, "new_bonds_angstrom": {"O61–W271": 1.93, "O64–W271": 1.99, "O69–W271": 2.03, "O72–W271": 1.86, "O80–W271": 1.85, "O85–H272": 1.03, "O89–W271": 1.93}}, {"eV_higher": 0.14, "net_spin_moment_mu_B": 0, "new_bonds_angstrom": {"O61–W271": 1.93, "O64–W271": 2.01, "O69–W271": 1.98, "O72–W271": 1.88, "O80–W271": 1.84, "O89–W271": 1.93, "O90–H272": 1.04}, "broken_bonds_angstrom": {"Ga30–O80": 2.34}}, {"eV_higher": 0.4, "net_spin_moment_mu_B": 0, "new_bonds_angstrom": {"O61–W271": 1.89, "O64–W271": 1.82, "O69–W271": 1.97, "O72–W271": 1.86, "O80–W271": 2.22, "O80–H272": 1.0, "O89–W271": 1.92}, "broken_bonds_angstrom": {"Ga28–O64": 2.37, "Ga35–O61": 2.43}}, {"eV_higher": 0.44, "net_spin_moment_mu_B": 0, "new_bonds_angstrom": {"O61–W271": 1.87, "O64–W271": 1.99, "O69–W271": 1.9, "O72–W271": 1.93, "O80–W271": 1.86, "O86–H272": 0.99, "O89–W271": 2.0}, "broken_bonds_angstrom": {"Ga31–O61": 2.41}}, {"eV_higher": 0.63, "net_spin_moment_mu_B": 0, "new_bonds_angstrom": {"O61–W271": 1.81, "O64–W271": 1.99, "O69–W271": 1.9, "O72–W271": 1.9, "O80–W271": 1.84, "O89–W271": 2.22, "O89–H272": 1.03}, "broken_bonds_angstrom": {"Ga31–O61": 2.44, "Ga31–O69": 2.36}}, {"eV_higher": 0.99, "net_spin_moment_mu_B": 0, "new_bonds_angstrom": {"O61–W271": 2.14, "O61–H272": 0.98, "O64–W271": 2.03, "O69–W271": 1.93, "O72–W271": 1.88, "O80–W271": 1.83, "O89–W271": 1.84}, "broken_bonds_angstrom": {"Ga31–O61": 2.69}}, {"eV_higher": 1.14, "net_spin_moment_mu_B": 0, "new_bonds_angstrom": {"O61–W271": 1.87, "O64–W271": 1.83, "O69–W271": 2.0, "O72–W271": 1.86, "O80–W271": 2.16, "O80–H272": 0.99, "O89–W271": 1.93}, "broken_bonds_angstrom": {"Ga28–O64": 2.39, "Ga35–O61": 2.56}}]}, "charge +3": {"r²SCAN": [{"eV_higher": 0.04, "net_spin_moment_mu_B": 1, "new_bonds_angstrom": {"O61–W271": 1.94, "O64–W271": 2.07, "O69–W271": 2.06, "O72–W271": 1.95, "O80–W271": 1.94, "O89–W271": 1.92, "O90–H272": 1.04}}, {"eV_higher": 0.26, "net_spin_moment_mu_B": 1, "new_bonds_angstrom": {"O61–W271": 1.88, "O64–W271": 1.98, "O69–W271": 2.07, "O72–W271": 1.94, "O80–W271": 2.17, "O89–W271": 1.91}, "broken_bonds_angstrom": {"Ga35–O61": 2.41}}, {"eV_higher": 0.33, "net_spin_moment_mu_B": 1, "new_bonds_angstrom": {"O61–W271": 1.88, "O64–W271": 2.05, "O69–W271": 2.03, "O72–W271": 1.97, "O80–W271": 1.95, "O86–H272": 0.99, "O89–W271": 1.98}}, {"eV_higher": 0.38, "net_spin_moment_mu_B": 1, "new_bonds_angstrom": {"O61–W271": 1.89, "O64–W271": 2.09, "O69–W271": 1.95, "O72–W271": 2.19, "O72–H272": 0.98, "O80–W271": 1.93, "O89–W271": 1.91}, "broken_bonds_angstrom": {"Ga31–O61": 2.54}}, {"eV_higher": 0.5, "net_spin_moment_mu_B": 1, "new_bonds_angstrom": {"O61–W271": 1.92, "O64–W271": 2.08, "O69–W271": 2.06, "O72–W271": 1.95, "O76–H272": 0.98, "O80–W271": 1.93, "O89–W271": 1.93}}, {"eV_higher": 0.62, "net_spin_moment_mu_B": 1, "new_bonds_angstrom": {"O61–W271": 1.81, "O64–W271": 2.04, "O69–W271": 2.01, "O72–W271": 1.95, "O80–W271": 1.94, "O89–W271": 2.21, "O89–H272": 1.05}, "broken_bonds_angstrom": {"Ga31–O61": 2.45}}, {"net_spin_moment_mu_B": 1, "new_bonds_angstrom": {"O61–W271": 2.17, "O61–H272": 0.98, "O64–W271": 2.06, "O69–W271": 2.05, "O72–W271": 1.94, "O80–W271": 1.93, "O89–W271": 1.83}, "broken_bonds_angstrom": {"Ga31–O61": 2.68}}]}, "charge +2": {"r²SCAN": [{"eV_higher": 0.06, "net_spin_moment_mu_B": 2, "new_bonds_angstrom": {"O61–W271": 1.98, "O64–W271": 2.11, "O69–W271": 2.11, "O72–W271": 2.02, "O80–W271": 1.93, "O89–W271": 2.07}}, {"eV_higher": 0.1, "net_spin_moment_mu_B": 2, "new_bonds_angstrom": {"O61–W271": 2.04, "O64–W271": 2.12, "O69–W271": 2.07, "O72–W271": 1.96, "O80–W271": 2.04, "O89–W271": 1.99}}, {"eV_higher": 0.16, "net_spin_moment_mu_B": 2, "new_bonds_angstrom": {"O61–W271": 2.03, "O64–W271": 2.11, "O69–W271": 2.07, "O72–W271": 1.97, "O80–W271": 2.05, "O89–W271": 1.99, "O90–H272": 1.04}}, {"eV_higher": 0.28, "net_spin_moment_mu_B": 2, "new_bonds_angstrom": {"O61–W271": 1.98, "O64–W271": 2.1, "O69–W271": 2.06, "O72–W271": 1.99, "O80–W271": 2.02, "O89–W271": 2.06}}, {"eV_higher": 0.74, "net_spin_moment_mu_B": 0, "new_bonds_angstrom": {"O61–W271": 1.96, "O64–W271": 2.13, "O69–W271": 2.11, "O72–W271": 2.01, "O80–W271": 2.0, "O89–W271": 1.93}}, {"eV_higher": 0.8, "net_spin_moment_mu_B": 0, "new_bonds_angstrom": {"O61–W271": 1.91, "O64–W271": 2.07, "O69–W271": 2.14, "O72–W271": 2.0, "O80–W271": 2.21, "O89–W271": 1.92}}, {"eV_higher": 0.97, "net_spin_moment_mu_B": 0, "new_bonds_angstrom": {"O61–W271": 1.9, "O64–W271": 2.12, "O69–W271": 2.1, "O72–W271": 2.02, "O80–W271": 2.01, "O86–H272": 0.99, "O89–W271": 1.98}}, {"eV_higher": 1.03, "net_spin_moment_mu_B": 0, "new_bonds_angstrom": {"O61–W271": 1.97, "O64–W271": 2.11, "O69–W271": 2.09, "O72–W271": 1.98, "O80–W271": 1.97, "O89–W271": 1.93, "W271–H272": 1.59}}]}, "charge +1": {"r²SCAN": [{"eV_higher": 0.1, "net_spin_moment_mu_B": 3, "new_bonds_angstrom": {"O61–W271": 2.07, "O64–W271": 2.14, "O69–W271": 2.14, "O72–W271": 2.07, "O80–W271": 2.05, "O89–W271": 2.12, "O98–H272": 1.04}}, {"eV_higher": 0.18, "net_spin_moment_mu_B": 3, "new_bonds_angstrom": {"O61–W271": 2.09, "O64–W271": 2.14, "O69–W271": 2.09, "O72–W271": 2.2, "O72–H272": 0.98, "O80–W271": 2.06, "O89–W271": 2.07}}, {"eV_higher": 0.23, "net_spin_moment_mu_B": 3, "new_bonds_angstrom": {"O61–W271": 2.1, "O64–W271": 2.14, "O69–W271": 2.13, "O72–W271": 2.08, "O80–W271": 2.07, "O89–W271": 2.08}}, {"eV_higher": 0.27, "net_spin_moment_mu_B": 1, "new_bonds_angstrom": {"O61–W271": 2.02, "O64–W271": 2.12, "O69–W271": 2.12, "O72–W271": 2.08, "O80–W271": 1.99, "O89–W271": 2.02, "W271–H272": 1.59}}, {"eV_higher": 0.31, "net_spin_moment_mu_B": 3, "new_bonds_angstrom": {"O61–W271": 2.1, "O64–W271": 2.14, "O69–W271": 2.13, "O72–W271": 2.08, "O80–W271": 2.07, "O89–W271": 2.07, "O90–H272": 1.04}}, {"eV_higher": 0.5, "net_spin_moment_mu_B": 1, "new_bonds_angstrom": {"O61–W271": 2.07, "O64–W271": 2.11, "O69–W271": 2.13, "O72–W271": 2.05, "O80–W271": 2.21, "O80–H272": 1.0, "O89–W271": 2.04}}, {"eV_higher": 0.56, "net_spin_moment_mu_B": 1, "new_bonds_angstrom": {"Ga20–O80": 2.25, "O61–W271": 2.04, "O64–W271": 2.2, "O69–W271": 2.11, "O72–W271": 1.98, "O80–W271": 1.95, "O89–W271": 1.99, "W271–H272": 1.7}, "broken_bonds_angstrom": {"Ga30–O80": 3.11}}, {"eV_higher": 0.75, "net_spin_moment_mu_B": 1, "new_bonds_angstrom": {"O61–W271": 2.08, "O64–W271": 2.14, "O69–W271": 2.14, "O72–W271": 2.07, "O80–W271": 2.06, "O89–W271": 2.04}}, {"eV_higher": 0.84, "net_spin_moment_mu_B": 1, "new_bonds_angstrom": {"O61–W271": 2.06, "O64–W271": 2.13, "O69–W271": 2.13, "O72–W271": 2.08, "O80–W271": 2.07, "O89–W271": 2.09}}]}, "charge 0": {"r²SCAN": [{"eV_higher": 0.04, "net_spin_moment_mu_B": 2, "new_bonds_angstrom": {"O61–W271": 2.1, "O64–W271": 2.14, "O69–W271": 2.16, "O72–W271": 2.13, "O80–W271": 2.08, "O89–W271": 2.08, "W271–H272": 1.63}}, {"eV_higher": 0.63, "net_spin_moment_mu_B": 0, "new_bonds_angstrom": {"Ga23–H272": 1.85, "O61–W271": 2.06, "O64–W271": 2.17, "O69–W271": 2.24, "O72–W271": 2.19, "O80–W271": 2.0, "O89–W271": 1.97, "W271–H272": 1.69}}, {"eV_higher": 0.73, "net_spin_moment_mu_B": 0, "new_bonds_angstrom": {"Ga5–O104": 2.11, "Ga20–O80": 1.96, "Ga24–H272": 1.93, "O61–W271": 2.03, "O64–W271": 2.23, "O69–W271": 2.17, "O72–W271": 2.02, "O80–W271": 2.06, "O89–W271": 2.0, "W271–H272": 1.77}, "broken_bonds_angstrom": {"Ga30–O80": 3.32}}]}}, "charges_tried_and_not_held_with_the_passivant": {"HSE06": {"−1": "an electron lay in the stack's own empty states, wholly or in part"}, "r²SCAN": {"−1": "an electron lay in the stack's own empty states, wholly or in part"}}, "run_times": ["r²SCAN relaxation in our DFT code, 23 runs (270 to 271 atoms): 60 to 564 s each on 16 vCPUs (AMD EPYC, AMD EPYC 9755, AMD EPYC 9R45, Intel Xeon, Intel Xeon 6975P-C).", "search of the defect's forms with the learned potential PET-MAD, 6 runs (270 to 271 atoms): 128 to 465 s each on 16 vCPUs (AMD EPYC, Intel Xeon).", "r²SCAN single point with a search for lower states in our DFT code, 3 runs (270 to 271 atoms): 108 to 288 s each on 16 vCPUs (AMD EPYC, Intel Xeon 6975P-C, Intel Xeon Platinum 8488C).", "r²SCAN rough single points on the proposed forms in our DFT code, 14 runs (270 to 271 atoms): 84 to 859 s each on 16 vCPUs (AMD EPYC, AMD EPYC 9755, Intel Xeon, Intel Xeon 6975P-C).", "r²SCAN relaxation in our DFT code, 72 runs (270 to 271 atoms): 11 to 32 s each on one H100.", "relaxations with a learned potential, and not DFT, 23 runs (270 to 271 atoms): 7 to 17 s each on one shared H100.", "r²SCAN single point with a search for lower states in our DFT code, 12 runs (270 to 271 atoms): 14 to 28 s each on one H100.", "HSE06 relaxation in our DFT code, 4 runs (270 to 271 atoms): 278 to 2,872 s each on 16 vCPUs (AMD EPYC, Intel Xeon, Intel Xeon 6975P-C).", "HSE06 single point with a search for lower states in our DFT code, 3 runs (270 to 271 atoms): 558 to 872 s each on 32 vCPUs (AMD EPYC, Intel Xeon).", "HSE06 relaxation in our DFT code, 13 runs (270 to 271 atoms): 18 to 38 s each on one H100.", "HSE06 single point with a search for lower states in our DFT code, 9 runs (270 to 271 atoms): 40 to 96 s each on one H100.", "HISS single point with a search for lower states in our DFT code, 9 runs (270 to 271 atoms): 54 to 136 s each on one H100.", "HISS single point with a search for lower states in our DFT code (270 atoms): 734 s on 32 vCPUs (AMD EPYC).", "TASK single point with a search for lower states in our DFT code, 9 runs (270 to 271 atoms): 19 to 26 s each on one H100.", "TASK single point with a search for lower states in our DFT code (270 atoms): 107 s on 16 vCPUs (AMD EPYC).", "r²SCAN displacements of hydrogen in our DFT code (271 atoms): 1,077 s on 16 vCPUs (Intel Xeon 6975P-C)."]}